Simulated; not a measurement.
{"title": "Na dissolved in hexagonal MoC", "series": ["Guests in hexagonal MoC, between the sites", "Guests in hexagonal MoC, on the Mo site", "Na in conducting carbides, between the sites", "Na in conducting carbides, on a metal's site"], "method": "Plane-wave PAW DFT in our DFT code, in a neutral periodic cell of the ideal crystal, of fixed size, at 0 K, with no zero-point energy or spin–orbit coupling. The learned potential PET-OMat-S 1.0 proposed starting structures, and gives none of the values. r²SCAN relaxed them with quicker settings: a 2×2×2 k-mesh, a smearing of 0.2 eV, coarser grids, larger cores for a host's late metals, and plane waves that fade out around 390 eV. r²SCAN's energies are single points at those structures, on a 6×6×6 mesh (interpolated from a coarser one) with that cutoff at 450 eV and a search for lower electronic and magnetic states, and are extrapolated from a smearing of 0.1 eV to none. PBEsol, RPBE and optB86b-vdW gave single points on the coarse mesh, with spin only where r²SCAN has moments and with those structures stretched to each one's own lattice, and take r²SCAN's correction for the mesh.", "definitions": "A solution energy is that of putting one guest atom in the crystal, and is positive where that costs energy. The guest comes from body-centred cubic Na. A removed host atom goes to a reservoir at either of two limits. Each is where the host meets that pure element (body-centred cubic Mo; diamond) or, if that comes first, where the other element's vacancies cost nothing. Each method has its own limits, which are named as in r²SCAN. These are outer bounds, which ignore antisites, the host's other compounds and any that the guest would form. A relaxation volume is by how much the defect would swell the crystal at a fixed shape (which the bulk modulus also assumes), from the cell's pressure. The strain energy is roughly what that swelling would take off the solution energy, and hasn't been taken off. A route's highest saddle includes the making of any vacancy, and so is its activation energy in equilibrium, along its easiest direction. Routes and sites that aren't listed aren't compared, and may be lower.", "known_errors": "These solution energies haven't been checked against measurements. Interstitials' barriers in compounds haven't been checked against measurements. In compounds, activation energies were on average 51% off the measured ones, and 9 of 10 were too high. That misses our mark for the values. In tests, a final mesh 1.6 times as dense moved 9 solution energies by 0.03 eV on average (0.9% of their size, and 0.06 eV at most). Cells of twice the size moved 15 solution energies by 0.05 eV on average (1.4% of their size, and 0.19 eV at most). VASP in our DFT code's place moved 9 solution energies by 0.01 eV on average (0.3% of their size, and 0.03 eV at most).", "doubts": ["Some of these results are doubtful; see the notes after them."], "host": {"name": "hexagonal MoC", "structure": "WC type", "space_group": "P-6m2 (187)", "r²SCAN lattice constants, Å": [2.912, 2.912, 2.817], "r²SCAN bulk modulus, GPa": 365, "supercell": "128 sites, at least 11.27 Å from their images", "formation energy, eV per atom": {"r²SCAN": -0.21, "PBEsol": -0.23, "RPBE": -0.18, "optB86b-vdW": -0.23}, "r²SCAN mean Bader charges, e": {"Mo": 1.34, "C": -1.34}, "r²SCAN chemical potentials, in eV from the pure elements'": {"Mo-rich": {"Mo": 0.0, "C": -0.43}, "C-rich": {"Mo": -0.43, "C": 0.0}}}, "sites": {"on the Mo site": {"solution energy, eV": {"against pure Mo": {"r²SCAN": 5.75, "PBEsol": 6.11, "RPBE": 5.78, "optB86b-vdW": 5.81}, "Mo-rich": {"r²SCAN": 5.75, "PBEsol": 6.11, "RPBE": 5.78, "optB86b-vdW": 5.81}, "C-rich": {"r²SCAN": 5.32, "PBEsol": 5.66, "RPBE": 5.41, "optB86b-vdW": 5.36}}, "agreement": "r²SCAN, PBEsol, RPBE and optB86b-vdW put its value against pure Mo from 5.75 to 6.11 eV, a spread of 6% of r²SCAN's value.", "in r²SCAN": {"guest's nearest atoms' distances, Å": {"C": [2.34, 2.35, 2.35, 2.35, 2.35, 2.35], "Mo": [2.77, 2.77, 2.92, 2.92, 2.92, 2.92, 2.92, 2.92]}, "guest's Bader charge, e": 0.77, "guest's Bader volume, Å³": 6.0, "guest's moment, μB": 0.0, "relaxation volume, Å³": 3.0, "those distances in the perfect crystal, Å": {"C": [2.19, 2.19, 2.19, 2.19, 2.19, 2.19], "Mo": [2.82, 2.82]}, "guest's distance from the site, Å": 0.0, "largest move of a host atom, Å": 0.16, "strain energy of the fixed cell, eV": 0.01, "atoms around the guest (x y z from it, Å)": "C -1.57 -0.91 1.48; C 1.57 -0.91 1.48; C -1.57 -0.91 -1.48; C 1.57 -0.91 -1.48; C 0.00 1.82 1.48; C 0.00 1.82 -1.48; Mo 0.00 0.00 2.77; Mo 0.00 0.00 -2.77; Mo -1.48 -2.52 0.00; Mo -2.92 -0.02 0.00; Mo 1.48 -2.52 0.00; Mo 2.92 -0.02 0.00; Mo -1.45 2.54 0.00; Mo 1.45 2.54 0.00"}}, "added, as an interstitial": {"solution energy, eV": {"r²SCAN": 10.45, "PBEsol": 10.66, "RPBE": 10.69, "optB86b-vdW": 10.37}, "agreement": "r²SCAN, PBEsol, RPBE and optB86b-vdW put it from 10.37 to 10.69 eV, a spread of 3% of r²SCAN's value.", "in r²SCAN": {"form": "The guest lies off the sites, 1.68 Å from the nearest.", "guest's nearest atoms' distances, Å": {"C": [1.92, 1.92, 1.92], "Mo": [2.31, 2.31, 2.31, 2.31, 2.31, 2.31]}, "guest's Bader charge, e": 0.66, "guest's Bader volume, Å³": 4.3, "guest's moment, μB": 0.0, "relaxation volume, Å³": 14.0, "atoms around the guest (x y z from it, Å)": "C 0.00 -1.92 0.00; C 1.66 0.96 0.00; C -1.66 0.96 0.00; Mo 1.55 -0.89 -1.47; Mo -1.55 -0.89 -1.47; Mo 0.00 1.79 -1.46; Mo 1.55 -0.89 1.47; Mo -1.55 -0.89 1.47; Mo 0.00 1.79 1.47; C 0.00 -1.70 -2.82; C -1.47 0.85 -2.82; C 1.47 0.85 -2.82; C 0.00 -1.69 2.82; C -1.47 0.85 2.82; C 1.47 0.85 2.82; C 2.94 -1.70 0.00; C -2.94 -1.70 0.00; C 0.00 3.40 0.00", "strain energy of the fixed cell, eV": 0.17}}}, "compared": {"Mo-rich": {"lowest of these sites": {"r²SCAN": "Mo site", "PBEsol": "Mo site", "RPBE": "Mo site", "optB86b-vdW": "Mo site"}, "each route's highest saddle over the guest on its lowest site, eV": {"as an interstitial": {"r²SCAN": 5.56, "PBEsol": 5.25, "RPBE": 5.56, "optB86b-vdW": 5.32}, "by Mo vacancies": {"r²SCAN": 8.32, "PBEsol": 8.68, "RPBE": 7.9, "optB86b-vdW": 8.41}}, "lowest of these routes": {"r²SCAN": "as an interstitial", "PBEsol": "as an interstitial", "RPBE": "as an interstitial", "optB86b-vdW": "as an interstitial"}}, "C-rich": {"lowest of these sites": {"r²SCAN": "Mo site", "PBEsol": "Mo site", "RPBE": "Mo site", "optB86b-vdW": "Mo site"}, "each route's highest saddle over the guest on its lowest site, eV": {"as an interstitial": {"r²SCAN": 5.99, "PBEsol": 5.7, "RPBE": 5.93, "optB86b-vdW": 5.77}, "by Mo vacancies": {"r²SCAN": 7.89, "PBEsol": 8.23, "RPBE": 7.53, "optB86b-vdW": 7.96}}, "lowest of these routes": {"r²SCAN": "as an interstitial", "PBEsol": "as an interstitial", "RPBE": "as an interstitial", "optB86b-vdW": "as an interstitial"}}}, "notes_on_the_results": {"doubts": ["The route by Mo vacancies has doubts, which its own record lists."]}, "run_times": ["r²SCAN relaxation of the perfect supercell, in our DFT code (128 atoms): 54 s on 16 vCPUs (AMD EPYC).", "r²SCAN single points at the full cutoff, on the fine mesh with a search for lower electronic states, and on the coarse mesh, in our DFT code (128 atoms): 450 s on 16 vCPUs (AMD EPYC).", "single points in PBEsol, RPBE, optB86b-vdW, in our DFT code (128 atoms): 96 s on 8 vCPUs (AMD EPYC).", "relaxations of a reference crystal or molecule in each functional, in our DFT code, 8 runs (1 to 8 atoms): 5 to 15 s each on 8 vCPUs (AMD EPYC).", "a search for single sites' forms with the learned potential PET-OMat-S 1.0, which only proposes structures (128 atoms): 57 s on 4 vCPUs (AMD EPYC).", "r²SCAN relaxations of one site, in our DFT code (128 atoms): 83 s on 8 vCPUs (AMD EPYC 9755).", "r²SCAN single points at the full cutoff, on the fine mesh with a search for lower electronic states, and on the coarse mesh, in our DFT code, 4 runs (128 to 129 atoms): 29 to 53 s each on one H100.", "single points in PBEsol, RPBE, optB86b-vdW, in our DFT code, 2 runs (128 to 129 atoms): 16 to 20 s each on one H100.", "a search for forms and paths with the learned potential PET-OMat-S 1.0, which only proposes structures (129 atoms): 545 s on 8 vCPUs (Intel Xeon).", "a stretch of the search for the lowest path, which is many r²SCAN relaxations and elastic bands, in our DFT code (129 atoms): 144 s on one H100."]}